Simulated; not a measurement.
{"material": "β-Al₁.₅In₀.₂₅Ga₀.₂₅O₃/β-Al₀.₅In₀.₂₅Ga₁.₂₅O₃ on β-Al₀.₅In₀.₂₅Ga₁.₂₅O₃(010)", "family": "junctions of β-Ga₂O₃'s alloys", "design": {"substrate": "beta-Al0.5In0.25Ga1.25O3", "face": "010", "first": "beta-Al1.5In0.25Ga0.25O3", "second": "beta-Al0.5In0.25Ga1.25O3"}, "junction": "β-Al₁.₅In₀.₂₅Ga₀.₂₅O₃/β-Al₀.₅In₀.₂₅Ga₁.₂₅O₃ on β-Al₀.₅In₀.₂₅Ga₁.₂₅O₃(010)", "structure": "β-gallia", "substrate": "β-Al₀.₅In₀.₂₅Ga₁.₂₅O₃", "face": "(010)", "method": {"program": "dft", "version": "0.2.0 for most permittivities and relaxations of superlattices", "settings": "PAW at 520 eV. Each layer is relaxed in r²SCAN as a strained bulk crystal. Its band edges are those of a dielectric-dependent hybrid, which is PBE0 with its share of exact exchange set once to the inverse of the layer's electronic permittivity in r²SCAN. r²SCAN adds the shifts from a finer k-mesh and from spin–orbit coupling. The potentials at the atoms of an r²SCAN superlattice line up the two layers, whose middles are held while the interfaces relax, and the barriers are the mean of its two interfaces'."}, "check_against_measurements": {"summary": "The barrier for electrons was compared with 10 measured junctions of β-(Al,Ga)₂O₃ on β-Ga₂O₃ (Bhuiyan et al., 2020, 2021 and 2023; Wakabayashi et al., 2018), each a valence offset from photoemission plus measured gaps, with up to 52% Al, which was rounded to eighths. Its mean error was 0.07 eV in a value and 0.12 eV in a change between two junctions, but nine of the ten come from one laboratory and are uncertain by 0.15 to 0.2 eV, and four are on (100), which isn't offered here since its calculated value depends by up to 0.2 eV on where the alloy's cell is cut. The barrier for holes, on which the type of alignment rests, failed its check, and the face's effect, alloys with In or more Al, other substrates and the gaps are unchecked.", "properties": {"barrier for electrons": {"bar": "met", "least_change_taken_as_resolved": "0.2 eV"}}, "failed": {"barrier for holes": "an error in a change of 0.133 eV, against a bar of 0.06 and 0.125 for predicting no change"}}, "warnings": "An alloy is one small ordered cell, the interfaces are undoped, and the atoms don't vibrate. Whether a layer could be grown, or would relax its strain, separate or take another structure, is untested.", "definitions": "The barrier for electrons is the second layer's conduction edge less the first's, and that for holes is the first's valence edge less the second's. Of the four methods, the last is the result, and the only one that the check against measurements speaks of. The substrate only sets the lattice in the plane. Strain is positive under tension, against a lattice that in an alloy is interpolated linearly between calculated ones.", "barriers_from_the_first_layer_into_the_second_eV": {"r²SCAN": {"electrons": -0.659, "holes": -0.004}, "HSE06": {"electrons": -0.601, "holes": -0.04}, "dielectric-dependent hybrid": {"electrons": -0.72, "holes": -0.269}, "that hybrid with spin–orbit coupling": {"electrons": -0.72, "holes": -0.269}}, "calculated_alignment": "straddling (type I)", "layers": [{"material": "β-Al₁.₅In₀.₂₅Ga₀.₂₅O₃", "is_an_ordered_model_of_an_alloy": true, "strains_along_the_cell_vectors_in_the_plane_percent": [1.66, 1.84], "principal_strains_in_the_plane_percent": [1.63, 1.92], "strain_along_the_growth_percent": -0.8, "mean_bonds_A": {"In–O": 2.145, "Al–O": 1.963, "Al–O in tetrahedra": 1.79, "Ga–O in tetrahedra": 1.835}, "electronic_permittivity_r2scan": 3.22, "share_of_exact_exchange": 0.31, "orbitals_of_the_edges_r2scan": {"valence": {"O 2p": 0.979, "Al 3p": 0.013}, "conduction": {"O 2s": 0.269, "O 2p": 0.119, "In 5s": 0.231, "Al 3s": 0.193, "Al 3p": 0.021, "Ga 4s": 0.153, "Ga 4p": 0.011}}, "gap_eV": {"r²SCAN": 3.689, "HSE06": 4.769, "dielectric-dependent hybrid": 6.123, "that hybrid with spin–orbit coupling": 6.124}, "structure_before_relaxing_A": {"symbols": ["O", "O", "O", "O", "O", "O", "O", "O", "O", "O", "O", "O", "In", "Al", "Al", "Al", "Al", "Al", "Ga", "Al"], "cell": [[5.814, 0.0, 0.0], [-2.852713, 11.989287, 0.0], [0.0, 0.0, 2.957574]], "positions": [[0.168842, 1.978232, 0.0], [2.779763, 2.074147, 0.0], [0.079252, 5.946686, 0.0], [2.882035, 6.042601, 0.0], [0.181524, 9.91514, 0.0], [2.792444, 10.011055, 0.0], [4.308391, 0.047957, 1.478787], [1.607881, 3.920497, 1.478787], [4.218801, 4.016411, 1.478787], [-1.257514, 7.972876, 1.478787], [1.353406, 8.06879, 1.478787], [-1.347104, 11.94133, 1.478787], [3.018482, 4.076358, 0.0], [-0.057195, 7.912929, 0.0], [1.369162, 1.918286, 1.478787], [1.592125, 10.071001, 1.478787], [4.365386, 1.079036, 0.0], [-1.404099, 10.910251, 0.0], [0.022258, 4.915608, 1.478787], [2.939029, 7.073679, 1.478787]]}, "structure_after_relaxing_A": {"symbols": ["O", "O", "O", "O", "O", "O", "O", "O", "O", "O", "O", "O", "In", "Al", "Al", "Al", "Al", "Al", "Ga", "Al"], "cell": [[5.814, 0.0, 0.0], [-2.852713, 11.989287, 0.0], [0.0, 0.0, 2.965048]], "positions": [[0.138767, 1.711695, -0.0], [2.729639, 1.869361, -0.0], [0.167713, 6.106875, 0.0], [2.936871, 6.311766, 0.0], [0.15331, 9.928346, 0.0], [2.763795, 10.088976, 0.0], [4.273161, -0.001025, 1.482524], [1.442442, 3.77758, 1.482524], [4.38604, 4.012624, 1.482524], [-1.187269, 7.999371, 1.482524], [1.401351, 8.185112, 1.482524], [-1.376902, 11.814998, 1.482524], [2.957217, 4.117199, 0.0], [0.00761, 8.000784, 0.0], [1.316666, 1.711246, 1.482524], [1.56047, 10.120772, 1.482524], [4.324014, 0.968034, -0.0], [-1.431729, 10.856087, -0.0], [0.057888, 5.033171, 1.482524], [2.991814, 7.279901, 1.482524]]}}, {"material": "β-Al₀.₅In₀.₂₅Ga₁.₂₅O₃", "is_an_ordered_model_of_an_alloy": true, "strains_along_the_cell_vectors_in_the_plane_percent": [0.0, 0.0], "principal_strains_in_the_plane_percent": [0.0, 0.0], "strain_along_the_growth_percent": -0.26, "mean_bonds_A": {"In–O": 2.133, "Ga–O": 1.997, "Al–O": 1.956, "Ga–O in tetrahedra": 1.845}, "electronic_permittivity_r2scan": 3.59, "share_of_exact_exchange": 0.278, "orbitals_of_the_edges_r2scan": {"valence": {"O 2p": 0.983, "Ga 3d": 0.01}, "conduction": {"O 2s": 0.294, "O 2p": 0.065, "In 5s": 0.135, "Ga 4s": 0.416, "Ga 4p": 0.007, "Al 3s": 0.076}}, "gap_eV": {"r²SCAN": 3.026, "HSE06": 4.128, "dielectric-dependent hybrid": 5.133, "that hybrid with spin–orbit coupling": 5.135}, "structure_before_relaxing_A": {"symbols": ["O", "O", "O", "O", "O", "O", "O", "O", "O", "O", "O", "O", "In", "Ga", "Al", "Al", "Ga", "Ga", "Ga", "Ga"], "cell": [[5.814, 0.0, 0.0], [-2.852713, 11.989287, 0.0], [0.0, 0.0, 3.054]], "positions": [[0.168842, 1.978232, 0.0], [2.779763, 2.074147, 0.0], [0.079252, 5.946686, 0.0], [2.882035, 6.042601, 0.0], [0.181524, 9.91514, 0.0], [2.792444, 10.011055, 0.0], [4.308391, 0.047957, 1.527], [1.607881, 3.920497, 1.527], [4.218801, 4.016411, 1.527], [-1.257514, 7.972876, 1.527], [1.353406, 8.06879, 1.527], [-1.347104, 11.94133, 1.527], [3.018482, 4.076358, 0.0], [-0.057195, 7.912929, 0.0], [1.369162, 1.918286, 1.527], [1.592125, 10.071001, 1.527], [4.365386, 1.079036, 0.0], [-1.404099, 10.910251, 0.0], [0.022258, 4.915608, 1.527], [2.939029, 7.073679, 1.527]]}, "structure_after_relaxing_A": {"symbols": ["O", "O", "O", "O", "O", "O", "O", "O", "O", "O", "O", "O", "In", "Ga", "Al", "Al", "Ga", "Ga", "Ga", "Ga"], "cell": [[5.814, 0.0, 0.0], [-2.852713, 11.989287, 0.0], [0.0, 0.0, 3.045912]], "positions": [[0.172324, 1.80546, 0.0], [2.689821, 1.903911, 0.0], [0.147799, 6.020946, 0.0], [2.925461, 6.211402, 0.0], [0.210551, 9.965958, 0.0], [2.737432, 10.048423, 0.0], [4.296041, -0.041287, 1.522956], [1.470456, 3.772472, 1.522956], [4.379164, 3.9762, 1.522956], [-1.200866, 8.04563, 1.522956], [1.384068, 8.200569, 1.522956], [-1.391651, 11.920697, 1.522956], [2.981441, 4.074478, 0.0], [-0.000497, 7.982445, 0.0], [1.304822, 1.783593, 1.522956], [1.573304, 10.115586, 1.522956], [4.331467, 0.992159, 0.0], [-1.431858, 10.891404, 0.0], [0.059233, 4.983225, 1.522956], [2.974358, 7.239599, 1.522956]]}}], "superlattice": {"thicknesses_A": {"β-Al₀.₅In₀.₂₅Ga₁.₂₅O₃": 10.7, "β-Al₁.₅In₀.₂₅Ga₀.₂₅O₃": 10.4}, "atoms_held": [2, 5, 9, 12, 16, 19, 22, 25, 29, 32, 36, 39, 44, 47, 50, 53, 58, 61, 64, 67, 71, 74, 78, 81, 85, 88, 93, 96, 100, 103, 107, 110, 113, 116, 121, 124, 127, 130, 135, 138], "structure_before_relaxing_A": {"symbols": ["O", "O", "O", "O", "O", "O", "O", "O", "O", "O", "O", "O", "O", "O", "O", "O", "O", "O", "O", "O", "O", "O", "O", "O", "O", "O", "O", "O", "O", "O", "O", "O", "O", "O", "O", "O", "O", "O", "O", "O", "O", "O", "In", "In", "In", "In", "Ga", "Ga", "Ga", "Al", "Al", "Al", "Al", "Al", "Al", "Al", "Ga", "Ga", "Ga", "Ga", "Ga", "Ga", "Ga", "Ga", "Ga", "Ga", "Ga", "Ga", "Ga", "Ga", "O", "O", "O", "O", "O", "O", "O", "O", "O", "O", "O", "O", "O", "O", "O", "O", "O", "O", "O", "O", "O", "O", "O", "O", "O", "O", "O", "O", "O", "O", "O", "O", "O", "O", "O", "O", "O", "O", "O", "O", "O", "O", "In", "In", "In", "Al", "Al", "Al", "Al", "Al", "Al", "Al", "Al", "Al", "Al", "Al", "Al", "Al", "Al", "Al", "Al", "Al", "Al", "Ga", "Ga", "Ga", "Ga", "Al", "Al", "Al"], "cell": [[5.814, 0.0, 0.0], [-2.852713, 11.989287, 0.0], [0.0, 0.0, 21.03836]], "positions": [[0.172324, 1.80546, 0.0], [0.172324, 1.80546, 3.045912], [0.172324, 1.80546, 6.091824], [0.172324, 1.80546, 9.137736], [2.689821, 1.903911, 3.045912], [2.689821, 1.903911, 6.091824], [2.689821, 1.903911, 9.137736], [0.147799, 6.020946, 0.0], [0.147799, 6.020946, 3.045912], [0.147799, 6.020946, 6.091824], [0.147799, 6.020946, 9.137736], [2.925461, 6.211402, 3.045912], [2.925461, 6.211402, 6.091824], [2.925461, 6.211402, 9.137736], [0.210551, 9.965958, 0.0], [0.210551, 9.965958, 3.045912], [0.210551, 9.965958, 6.091824], [0.210551, 9.965958, 9.137736], [2.737432, 10.048423, 3.045912], [2.737432, 10.048423, 6.091824], [2.737432, 10.048423, 9.137736], [1.443328, 11.948, 1.522956], [1.443328, 11.948, 4.568868], [1.443328, 11.948, 7.61478], [1.470456, 3.772472, 1.522956], [1.470456, 3.772472, 4.568868], [1.470456, 3.772472, 7.61478], [1.470456, 3.772472, 10.660692], [4.379164, 3.9762, 1.522956], [4.379164, 3.9762, 4.568868], [4.379164, 3.9762, 7.61478], [-1.200866, 8.04563, 1.522956], [-1.200866, 8.04563, 4.568868], [-1.200866, 8.04563, 7.61478], [-1.200866, 8.04563, 10.660692], [1.384068, 8.200569, 1.522956], [1.384068, 8.200569, 4.568868], [1.384068, 8.200569, 7.61478], [-1.391651, 11.920697, 1.522956], [-1.391651, 11.920697, 4.568868], [-1.391651, 11.920697, 7.61478], [-1.391651, 11.920697, 10.660692], [2.981441, 4.074478, 0.0], [2.981441, 4.074478, 3.045912], [2.981441, 4.074478, 6.091824], [2.981441, 4.074478, 9.137736], [-0.000497, 7.982445, 3.045912], [-0.000497, 7.982445, 6.091824], [-0.000497, 7.982445, 9.137736], [1.304822, 1.783593, 1.522956], [1.304822, 1.783593, 4.568868], [1.304822, 1.783593, 7.61478], [1.573304, 10.115586, 1.522956], [1.573304, 10.115586, 4.568868], [1.573304, 10.115586, 7.61478], [1.573304, 10.115586, 10.660692], [4.331467, 0.992159, 0.0], [4.331467, 0.992159, 3.045912], [4.331467, 0.992159, 6.091824], [4.331467, 0.992159, 9.137736], [-1.431858, 10.891404, 3.045912], [-1.431858, 10.891404, 6.091824], [-1.431858, 10.891404, 9.137736], [0.059233, 4.983225, 1.522956], [0.059233, 4.983225, 4.568868], [0.059233, 4.983225, 7.61478], [2.974358, 7.239599, 1.522956], [2.974358, 7.239599, 4.568868], [2.974358, 7.239599, 7.61478], [2.974358, 7.239599, 10.660692], [0.138767, 1.711695, 12.143216], [0.138767, 1.711695, 15.108264], [0.138767, 1.711695, 18.073312], [2.729639, 1.869361, 12.143216], [2.729639, 1.869361, 15.108264], [2.729639, 1.869361, 18.073312], [2.729639, 1.869361, 0.0], [0.167713, 6.106875, 12.143216], [0.167713, 6.106875, 15.108264], [0.167713, 6.106875, 18.073312], [2.936871, 6.311766, 12.143216], [2.936871, 6.311766, 15.108264], [2.936871, 6.311766, 18.073312], [2.936871, 6.311766, 0.0], [0.15331, 9.928346, 12.143216], [0.15331, 9.928346, 15.108264], [0.15331, 9.928346, 18.073312], [2.763795, 10.088976, 12.143216], [2.763795, 10.088976, 15.108264], [2.763795, 10.088976, 18.073312], [2.763795, 10.088976, 0.0], [1.420448, 11.988262, 10.660692], [1.420448, 11.988262, 13.62574], [1.420448, 11.988262, 16.590788], [1.420448, 11.988262, 19.555836], [1.442442, 3.77758, 13.62574], [1.442442, 3.77758, 16.590788], [1.442442, 3.77758, 19.555836], [4.38604, 4.012624, 10.660692], [4.38604, 4.012624, 13.62574], [4.38604, 4.012624, 16.590788], [4.38604, 4.012624, 19.555836], [-1.187269, 7.999371, 13.62574], [-1.187269, 7.999371, 16.590788], [-1.187269, 7.999371, 19.555836], [1.401351, 8.185112, 10.660692], [1.401351, 8.185112, 13.62574], [1.401351, 8.185112, 16.590788], [1.401351, 8.185112, 19.555836], [-1.376902, 11.814998, 13.62574], [-1.376902, 11.814998, 16.590788], [-1.376902, 11.814998, 19.555836], [2.957217, 4.117199, 12.143216], [2.957217, 4.117199, 15.108264], [2.957217, 4.117199, 18.073312], [0.00761, 8.000784, 12.143216], [0.00761, 8.000784, 15.108264], [0.00761, 8.000784, 18.073312], [0.00761, 8.000784, 0.0], [1.316666, 1.711246, 10.660692], [1.316666, 1.711246, 13.62574], [1.316666, 1.711246, 16.590788], [1.316666, 1.711246, 19.555836], [1.56047, 10.120772, 13.62574], [1.56047, 10.120772, 16.590788], [1.56047, 10.120772, 19.555836], [4.324014, 0.968034, 12.143216], [4.324014, 0.968034, 15.108264], [4.324014, 0.968034, 18.073312], [-1.431729, 10.856087, 12.143216], [-1.431729, 10.856087, 15.108264], [-1.431729, 10.856087, 18.073312], [-1.431729, 10.856087, 0.0], [0.057888, 5.033171, 10.660692], [0.057888, 5.033171, 13.62574], [0.057888, 5.033171, 16.590788], [0.057888, 5.033171, 19.555836], [2.991814, 7.279901, 13.62574], [2.991814, 7.279901, 16.590788], [2.991814, 7.279901, 19.555836]]}, "structure_after_relaxing_A": {"symbols": ["O", "O", "O", "O", "O", "O", "O", "O", "O", "O", "O", "O", "O", "O", "O", "O", "O", "O", "O", "O", "O", "O", "O", "O", "O", "O", "O", "O", "O", "O", "O", "O", "O", "O", "O", "O", "O", "O", "O", "O", "O", "O", "In", "In", "In", "In", "Ga", "Ga", "Ga", "Al", "Al", "Al", "Al", "Al", "Al", "Al", "Ga", "Ga", "Ga", "Ga", "Ga", "Ga", "Ga", "Ga", "Ga", "Ga", "Ga", "Ga", "Ga", "Ga", "O", "O", "O", "O", "O", "O", "O", "O", "O", "O", "O", "O", "O", "O", "O", "O", "O", "O", "O", "O", "O", "O", "O", "O", "O", "O", "O", "O", "O", "O", "O", "O", "O", "O", "O", "O", "O", "O", "O", "O", "O", "O", "In", "In", "In", "Al", "Al", "Al", "Al", "Al", "Al", "Al", "Al", "Al", "Al", "Al", "Al", "Al", "Al", "Al", "Al", "Al", "Al", "Ga", "Ga", "Ga", "Ga", "Al", "Al", "Al"], "cell": [[5.814, 0.0, 0.0], [-2.852713, 11.989287, 0.0], [0.0, 0.0, 21.03836]], "positions": [[0.175593, 1.782576, 0.021218], [0.179476, 1.786081, 3.04136], [0.172324, 1.80546, 6.091824], [0.176609, 1.777647, 9.135829], [2.688534, 1.902699, 3.038651], [2.689821, 1.903911, 6.091824], [2.685536, 1.894725, 9.134189], [0.158475, 6.100988, 0.045337], [0.153481, 6.036714, 3.062612], [0.147799, 6.020946, 6.091824], [0.155781, 6.033921, 9.111561], [2.931964, 6.233683, 3.024415], [2.925461, 6.211402, 6.091824], [2.930749, 6.223883, 9.150567], [0.150374, 9.939362, 0.006188], [0.2104, 9.962989, 3.047649], [0.210551, 9.965958, 6.091824], [0.213407, 9.968466, 9.134462], [2.738878, 10.044735, 3.046894], [2.737432, 10.048423, 6.091824], [2.732136, 10.052119, 9.132742], [1.428341, 11.941025, 1.53047], [1.443328, 11.948, 4.568868], [1.441059, 11.946469, 7.614047], [1.460774, 3.789827, 1.537465], [1.470456, 3.772472, 4.568868], [1.465666, 3.768333, 7.61017], [1.45918, 3.771685, 10.642753], [4.380834, 4.005947, 1.533225], [4.379164, 3.9762, 4.568868], [4.378366, 3.970394, 7.61188], [-1.171402, 8.039253, 1.47049], [-1.200866, 8.04563, 4.568868], [-1.203368, 8.052914, 7.617931], [-1.174724, 8.041213, 10.697403], [1.372181, 8.207211, 1.472406], [1.384068, 8.200569, 4.568868], [1.383064, 8.201733, 7.615531], [-1.38586, 11.874852, 1.475028], [-1.391651, 11.920697, 4.568868], [-1.389039, 11.916059, 7.615713], [-1.38317, 11.868381, 10.693688], [2.965624, 4.108716, 0.029969], [2.976973, 4.088487, 3.04956], [2.981441, 4.074478, 6.091824], [2.972498, 4.077627, 9.125429], [-0.010246, 7.988728, 3.030708], [-0.000497, 7.982445, 6.091824], [-0.005313, 7.98716, 9.147698], [1.316966, 1.759545, 1.525721], [1.304822, 1.783593, 4.568868], [1.305412, 1.777025, 7.613671], [1.574468, 10.110633, 1.524383], [1.573304, 10.115586, 4.568868], [1.570698, 10.113074, 7.608699], [1.568158, 10.123577, 10.648428], [4.327723, 0.98786, 0.011772], [4.330275, 0.990296, 3.046899], [4.331467, 0.992159, 6.091824], [4.327468, 0.98125, 9.142442], [-1.432067, 10.89593, 3.037003], [-1.431858, 10.891404, 6.091824], [-1.433636, 10.887435, 9.138335], [0.05943, 5.01802, 1.532613], [0.059233, 4.983225, 4.568868], [0.055625, 4.981399, 7.606298], [2.983807, 7.261695, 1.493842], [2.974358, 7.239599, 4.568868], [2.973278, 7.242333, 7.618481], [2.982542, 7.258352, 10.674373], [0.134636, 1.737526, 12.140631], [0.138767, 1.711695, 15.108264], [0.139393, 1.72019, 18.075496], [2.736557, 1.872467, 12.137981], [2.729639, 1.869361, 15.108264], [2.731331, 1.874593, 18.081211], [2.68619, 1.907404, 0.023934], [0.158058, 6.098345, 12.116973], [0.167713, 6.106875, 15.108264], [0.165183, 6.104104, 18.083951], [2.929947, 6.248348, 12.212695], [2.936871, 6.311766, 15.108264], [2.936993, 6.31324, 18.065395], [2.930382, 6.261737, -0.054058], [0.153772, 9.939388, 12.152964], [0.15331, 9.928346, 15.108264], [0.149908, 9.922362, 18.075565], [2.770595, 10.086696, 12.136737], [2.763795, 10.088976, 15.108264], [2.769835, 10.077402, 18.077735], [2.767972, 10.096375, 0.026114], [1.432678, 11.967983, 10.690832], [1.425402, 11.992077, 13.625956], [1.420448, 11.988262, 16.590788], [1.421188, 11.961353, 19.513104], [1.447984, 3.773476, 13.621304], [1.442442, 3.77758, 16.590788], [1.450224, 3.790627, 19.563135], [4.387372, 3.995912, 10.630092], [4.397172, 4.003787, 13.631235], [4.38604, 4.012624, 16.590788], [4.390118, 4.011048, 19.571727], [-1.185166, 7.997961, 13.629311], [-1.187269, 7.999371, 16.590788], [-1.183069, 7.992383, 19.560285], [1.371469, 8.206145, 10.694616], [1.402586, 8.184882, 13.623143], [1.401351, 8.185112, 16.590788], [1.40491, 8.183849, 19.568958], [-1.380879, 11.822062, 13.628556], [-1.376902, 11.814998, 16.590788], [-1.384847, 11.828872, 19.566147], [2.97765, 4.086826, 12.134329], [2.957217, 4.117199, 15.108264], [2.962589, 4.123198, 18.082961], [0.018205, 8.005564, 12.16515], [0.00761, 8.000784, 15.108264], [0.003873, 7.999654, 18.070264], [0.014414, 8.007527, -0.006383], [1.309327, 1.747248, 10.652901], [1.312774, 1.719784, 13.627253], [1.316666, 1.711246, 16.590788], [1.318742, 1.731638, 19.556293], [1.561863, 10.127181, 13.619534], [1.56047, 10.120772, 16.590788], [1.56577, 10.11365, 19.568645], [4.329854, 0.976551, 12.147971], [4.324014, 0.968034, 15.108264], [4.325578, 0.97714, 18.064364], [-1.429256, 10.863086, 12.14497], [-1.431729, 10.856087, 15.108264], [-1.430832, 10.861289, 18.0821], [-1.429144, 10.871534, 0.017101], [0.064219, 5.009113, 10.635461], [0.064911, 5.033564, 13.6155], [0.057888, 5.033171, 16.590788], [0.059976, 5.039036, 19.580853], [2.994354, 7.280377, 13.64077], [2.991814, 7.279901, 16.590788], [2.995557, 7.278757, 19.543352]]}}, "run_times": ["r²SCAN relaxation of a strained layer in the DFT code, 2 runs (20 atoms): 45 to 69 s each on 16 vCPUs (Intel Xeon).", "r²SCAN bands and permittivity of a strained layer in the DFT code, 2 runs (20 atoms): 84 to 126 s each on 16 vCPUs (AMD EPYC).", "r²SCAN, HSE06, dielectric-dependent hybrid and spin–orbit levels of a strained layer in the DFT code, 2 runs (20 atoms): 100 to 173 s each on 16 vCPUs (AMD EPYC, Intel Xeon).", "r²SCAN relaxation of the superlattice (140 atoms): 88 s on 16 vCPUs (AMD EPYC)."]}